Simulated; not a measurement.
{"step": "IrF* → Ir* + F*", "covered_by": "CO*, 4 in the cell, or 3.9 a nm²", "face": "Ir(111)", "about": "Part of a network of reactions for the thermal atomic layer deposition of Ir on itself. The slab was cut from the crystal at rev-vdW-DF2's lattice (a = 3.859 Å), and is 11.1 Å thick, with its lowest 67% of atoms held. In rev-vdW-DF2's tests of this slab with Cl, CO and an adatom, a finer k-mesh than the energies' moved an energy of adsorption by up to 0.02 eV (1.0%), a wider cell (where the site was the same) by 0.05 eV (2.3%), and more held layers by 0.06 eV (2.9%), where the percentages are of those energies' mean size.", "method": "Plane-wave PAW DFT in our DFT code. rev-vdW-DF2 made the structures and vibrations, from starts that learned potentials proposed, and r²SCAN+rVV10, optB88-vdW and RPBE are single points on those structures. optB88-vdW is close kin to rev-vdW-DF2, so their agreement shows little. RPBE has no dispersion, so it binds large fragments too weakly, to the slab and to each other. A star marks what is adsorbed. Energies are electronic, with no zero-point energy unless they say so. PET-MAD ran with D3 dispersion. The slab is Ir96, with its lowest 64 atoms held, in a cell of 1.03 nm² by 27.5 Å, with a dipole correction. Its k-mesh is 2×2 shifted for structures and 3×3 shifted for energies, which are extrapolated from a Gaussian smearing of 0.2 eV. Each energy had a search for lower electronic states. rev-vdW-DF2's also tested for a magnet, and the other methods have spin only where it found one. In a bond or a structure the slab's atoms are marked (s) and the layer's (l), and z is from the slab's highest atom under the layer alone. Atoms count as bonded within 1.22 times the sum of their covalent radii plus 0.1 Å, and hollows of different stacking aren't told apart. Wavenumbers are with the slab held still, so by the reduced mass the stretch of a bond to one of its atoms is too low, by up to about half where that atom is much the lighter. The layer is held still too, so the stretch of a heavy atom's bond to one of its light atoms can be several times too low. The layer's copies are spectators, and whatever the equation names is added to them. Every structure has that same count, which stay whole on the slab but are arranged anew, and its energy is taken against the layer alone, as its own search arranged it, which needn't be the lowest way. What is added can squeeze the spectators into the rest of a small cell, which can cost more than on a wide face at this coverage. Only a metal atom that is added, bare or in a complex, may bond to spectators, and not if one of its ligands is their like. Any other bond to one counts as another species, and so as another step. Whether such a layer would form, or last at a process's temperature, isn't tested here. Each reactant and product is at its lowest found, in a cell of its own with the whole layer.", "the_layer_alone_in_rev-vdW-DF2": {"copies_by_their_bonds": {"C to 1 Ir": 4}}, "search": "The learned potential PET-MAD began 18 scans and 40 guesses with the bonds half made, tried tops in 112 further arrangements of the spectators, and refined the lowest. DFT tried 3 of its lowest paths, and a lower one may exist. Moves between sites, of the spectators too, are taken to be faster than the step.", "known_errors": ["Against 15 barriers of small molecules on Ru, Rh, Ir and NiAl, derived from measurements (three are those of functionals that match molecular beams, one of them RPBE), the mean absolute error was 0.41 eV (46% of the mean size) in rev-vdW-DF2, 0.50 (55%) in r²SCAN+rVV10, 0.35 (39%) in optB88-vdW and 0.16 (18%) in RPBE. On average rev-vdW-DF2 put the 7 from the gas 0.56 eV (77%) too low, the 5 splittings on the surface 0.29 eV (31%) too low and the 3 recombinations 0.28 eV (22%) too high. In rev-vdW-DF2, 29 differences between them of over 0.2 eV (0.87 on average) were 58% off, and 86% had the right sign. So rev-vdW-DF2 missed our pass mark (0.2 eV and 25%, with differences under 50% off and 85% right in sign). RPBE met it. Trends between faces are barely tested. No measured case had a halogen, a precursor or a large ligand, or was on Mo or a silicide.", "In all 26 whole reactions that were checked against tabulated enthalpies (of metal halides, carbonyls and RuO₄), all four methods put the way from the gaseous precursor to the film too far uphill, by a mean 1.6 to 1.9 eV a molecule (47% to 57% of the mean size). Their spread doesn't show this error, and how it's shared among the steps is unknown.", "That check is of clean faces. Among spectators only two values were checked, water's binding among O on Ru and CO's barrier to burning among O on Rh (with 0.44 of a layer, against the measured 0.5), and the mean absolute error was 0.18 eV (20% of the mean size) in rev-vdW-DF2, 0.33 (37%) in r²SCAN+rVV10, 0.18 (21%) in optB88-vdW and 0.27 (30%) in RPBE. These are too few for a pass.", "A lower arrangement may exist. A fragment that is no step's reactant has seldom had such a start.", "Of 161 random states and tops on covered faces, a search twice as long from another seed found one lower by over 0.1 eV for 29 (18%), by 1.12 eV at most, and only a higher one for 25. It found one for 1 of the 2 that had none.", "In 14 random cases with no spin in the narrower cells, VASP's r²SCAN+rVV10 gave the saddles' heights over their two ends within 0.008 eV of this program's on average (1.0% of their mean size), and 0.04 eV at worst."], "outcome": "The top is a saddle that was converged on DFT's forces, with a negative curvature along its mode. DFT relaxations from its two sides gave the structures before and after it. Those could stop at 0.05 eV/Å, so either may be a shelf and no true minimum.", "top_above_the_reactants_eV": {"covered": {"rev-vdW-DF2": 1.26, "r²SCAN+rVV10": 1.27, "optB88-vdW": 1.18, "RPBE": 1.45, "range": "0.27 eV, 21% of their mean size (0.09 eV without RPBE)"}, "clean": {"rev-vdW-DF2": 1.37, "r²SCAN+rVV10": 1.42, "optB88-vdW": 1.29, "RPBE": 1.5}}, "top_above_the_products_eV": {"covered": {"rev-vdW-DF2": -0.13, "r²SCAN+rVV10": -0.15, "optB88-vdW": -0.15, "RPBE": -0.11, "range": "0.04 eV, 30% of their mean size (0.02 eV without RPBE)"}, "clean": {"rev-vdW-DF2": -0.02, "r²SCAN+rVV10": -0.02, "optB88-vdW": -0.05, "RPBE": -0.01}}, "reaction_energy_eV": {"covered": {"rev-vdW-DF2": 1.39, "r²SCAN+rVV10": 1.42, "optB88-vdW": 1.33, "RPBE": 1.56, "range": "0.23 eV, 16% of their mean size (0.09 eV without RPBE)", "signs": "agree"}, "clean": {"rev-vdW-DF2": 1.38, "r²SCAN+rVV10": 1.44, "optB88-vdW": 1.34, "RPBE": 1.51}}, "rise_of_the_top_from_the_clean_face_eV": {"rev-vdW-DF2": 0.29, "r²SCAN+rVV10": 0.24, "optB88-vdW": 0.29, "RPBE": 0.5, "range": "0.26 eV, 79% of their mean size (0.05 eV without RPBE)", "signs": "agree"}, "rates": {"about": "By transition-state theory, at kT/h over the highest in free energy of the top and the two sides, with no tunnelling, diffusion or count of equivalent paths. Where two fragments meet, a constant is per site, and is to be multiplied by both coverages. The adsorbate's atoms vibrate harmonically on a rigid slab, with imaginary modes and those under 50 cm⁻¹ raised to that, which understates the entropy of what is loosely bound. They leave out the layer's own vibrations and the entropy of its arrangements.", "°C": [200, 300, 400], "forward": {"rev-vdW-DF2_zero_point_change_to_the_top_eV": -0.02, "rev-vdW-DF2_prefactor_over_the_top_at_300_°C_per_s": "2.1e+12", "log10_rate_constant_per_s": {"rev-vdW-DF2": [-1.9, 0.8, 2.6], "r²SCAN+rVV10": [-2.2, 0.5, 2.4], "optB88-vdW": [-1.3, 1.2, 3.0], "RPBE": [-3.7, -0.7, 1.4], "range": [2.4, 1.9, 1.6], "range_without_RPBE": [0.9, 0.7, 0.6]}}, "backward": "In every method its free energy only falls, so it's at the theory's ceiling of kT/h, about 1e13 per s."}, "in_rev-vdW-DF2": {"apart": {"IrF*": "Ir to 3 Ir", "Ir*": "Ir to 3 Ir", "F*": "F to 1 Ir"}, "along_the_path": {"before": {"eV_against_the_top_on_the_structures_mesh": -1.19, "parting_Ir1–F2_Å": 1.87, "bonded": "Ir to 3 Ir"}, "top": {"eV_against_the_top_on_the_structures_mesh": 0.0, "parting_Ir1–F2_Å": 2.21, "bonded": "Ir to 3 Ir; F to 1 Ir"}, "after": {"eV_against_the_top_on_the_structures_mesh": -0.03, "parting_Ir1–F2_Å": 2.9, "bonded": "Ir to 3 Ir; F to 1 Ir"}}, "at_the_top": {"bonds_to_the_slab_Å": {"Ir1–Ir(s)": [2.43, 2.45, 2.62], "F2–Ir(s)": [2.23]}, "own_bonds_Å": {"Ir1–F2": 2.21}, "bader_charge_e": -0.39, "bader_charges_e": {"Ir1": 0.22, "F2": -0.61}, "work_function_eV": {"the_layer_alone": 5.99, "with_it": 5.85}, "wavenumbers_cm-1": "6i 79 91 165 170 305", "to_the_nearest_spectators_Å": ["F2–C(l) 2.88", "F2–C(l) 3.25", "Ir1–C(l) 4.14"], "structure_Å": "Ir1 0.00 0.00 1.70; F2 1.88 -1.12 1.97; Ir(s) -0.34 -1.42 -0.24; Ir(s) -1.62 1.00 -0.11; Ir(s) 1.06 1.07 -0.23; Ir(s) 2.40 -1.37 -0.19; C(l) 3.68 1.12 1.81; C(l) 3.79 -3.75 1.85; C(l) -1.67 -3.79 1.83"}}, "notes": ["Where a top lies below the reactants or the products, the barrier is only the rise to the higher of those."], "run_times": ["a search for a fragment's layers with the learned potential PET-MAD (136 atoms): 3,047 s on 16 vCPUs (AMD EPYC).", "anneals by molecular dynamics, and relaxations with a learned potential, and not DFT (104 atoms): 102 s on one shared H100.", "relaxations with a learned potential, and not DFT (104 atoms): 1 s on one shared H100.", "rev-vdW-DF2 relaxation of a slab in our DFT code, 5 runs (104 atoms): 62 to 263 s each on 16 vCPUs (AMD EPYC, Intel Xeon).", "rev-vdW-DF2 single point on a slab in our DFT code, with a search for lower electronic states, 3 runs (104 to 106 atoms): 61 to 556 s each on 16 vCPUs (AMD EPYC, Intel Xeon).", "a search for a fragment's poses with the learned potential PET-MAD (98 atoms): 135 s on 16 vCPUs (AMD EPYC).", "a search for a step's saddles with the learned potential PET-MAD, 2 runs (98 to 106 atoms): 898 to 1,779 s each on 16 vCPUs (AMD EPYC, Intel Xeon).", "a search for a fragment's poses among spectators with the learned potential PET-MAD (106 atoms): 217 s on 16 vCPUs (AMD EPYC).", "rev-vdW-DF2 search for a saddle and its ends in our DFT code, with the learned potential PET-MAD choosing the steps (106 atoms): 1,611 s on 16 vCPUs (Intel Xeon).", "r²SCAN+rVV10 single point on a slab in our DFT code, with a search for lower electronic states, 2 runs (104 to 106 atoms): 226 to 401 s each on 16 vCPUs (AMD EPYC).", "optB88-vdW single point on a slab in our DFT code, with a search for lower electronic states, 2 runs (104 to 106 atoms): 69 to 113 s each on 16 vCPUs (AMD EPYC).", "RPBE single point on a slab in our DFT code, with a search for lower electronic states, 2 runs (104 to 106 atoms): 55 to 258 s each on 16 vCPUs (AMD EPYC, Intel Xeon).", "rev-vdW-DF2 force constants of an adsorbate by finite differences in our DFT code (106 atoms): 338 s on 16 vCPUs (Intel Xeon)."]}